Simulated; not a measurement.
{"material": "amorphous SiO₂/largely crystalline HfO₂ with an oxide layer of 50% Ge and 50% Y", "family": "dipole layers between amorphous silica and largely crystalline hafnia", "design": {"dopant": "Y", "codopant": "Ge", "share": 50}, "added_cations_1e14_per_cm2": {"Ge": 3.63, "Y": 3.63}, "method": "Learned potentials made this structure. NEP89 quenched the two films, and PET-MAD relaxed them, and then, with every mass set to 25 u, melted the middle of the stack at 5000 K, held it at 3200 K for 4.5 ps, cooled it to 1400 K in 9 ps and then to 100 K, and relaxed it. r²SCAN at 500 eV (PAW, Γ point, dipole correction) then relaxed it for up to 12 steps, towards 0.12 eV/Å. Atoms tagged 0 stayed where the potentials put them, and those tagged 2 moved as one body. The undoped stacks' and crystalline oxides' values were calculated beforehand in the DFT code, with the same PAW files. A threshold shift is the vacuum step of a blank, which is the same stack with a layer of HfO₂, less this stack's.", "check_against_measurements": "This method missed its check: for six elements, differences between mean shifts were 0.32 V off, where 0.25 was allowed and predicting no change gives 0.44. That supports a large change's direction, and not its size. The other quantities are unchecked. No measured shift was compared for Ge. Measured with Y alone, in other stacks: −0.14 V for 0.1 nm of its oxide, and −0.22 V for 0.7 nm (Zheng et al., IEEE Transactions on Electron Devices, 2022).", "limits": "There is no silicon channel, gate metal or fixed charge, and the layer was put at the interface by hand. The potentials have no explicit long-range electrostatics. PET-MAD's energies favour large dipoles more than r²SCAN's do, so it probably exaggerates differences between layers. The slab's free faces can set its gap. The melt's height is fixed by an assumed volume for each oxide, which the added thickness mostly repeats.", "note": "This is one small glass. Its step scatters from glass to glass by 0.6 to 1.2 V, depending on the layer, so only the mean of many is a prediction. A state's shares are as the DFT code divides it among the atoms, and another division would give other shares.", "zero_of_the_shifts": "The blank only adds HfO₂ to HfO₂, which should shift nothing, yet its vacuum step lies 0.26 ± 0.05 V from that of the stack with no layer, for an unknown cause. So the zero of these shifts is unsure by about that much, and those from the blank were mostly more negative than the measured ones. This layer's mean shift is negative from the blank and positive from the stack with no layer, so the calculation doesn't show which way it moves a threshold.", "threshold_shift_of_all_cells_V": {"mean": -0.162, "standard_error": 0.073, "cells": 127, "mean_from_the_stack_with_no_layer": 0.098}, "r2SCAN": {"vacuum_step_hafnia_less_silica_eV": -0.429, "slab_gap_eV": 4.164, "highest_filled_state_shares": {"Si": 0.0, "O": 0.96, "Hf": 0.04, "Ge": 0.0, "Y": 0.0}, "lowest_empty_state_shares": {"Si": 0.09, "O": 0.65, "Hf": 0.05, "Ge": 0.1, "Y": 0.11}, "threshold_shift_V": -1.176, "largest_force_left_eV_per_angstrom": 0.118, "dopants": {"Ge": {"effective_coordination_number": 4.11, "oxygen_bond_angstrom": 1.767, "share_of_its_oxygens_on_Si": 0.29, "share_of_its_oxygens_on_Hf": 0.65}, "Y": {"effective_coordination_number": 5.06, "oxygen_bond_angstrom": 2.237, "share_of_its_oxygens_on_Si": 0.38, "share_of_its_oxygens_on_Hf": 0.71}}, "Si_O_Si_bridges": 41, "oxygens_on_one_Si": 14, "O_O_bonds": 0}, "structure_from_the_learned_potentials": {"cell_angstrom": [10.5, 10.5, 29.0], "elements": "Si Si O O Si O O Si O Si Si Si O O O O Si Si O O O O Si O O O O O Si O Si O O O O O Si O Si O Si O O O O O O O O O Si O Si Si Si Si O Si O O O O O Si Si O O O O O O Si O Hf O Hf O O O O O O O O O Hf O Hf Hf O O O O O O Hf Hf O Hf Hf O O O O O O Hf Hf O Hf Hf Hf O O Hf O Hf O O Hf O Hf O O Hf Hf O Hf O O O O O O Hf O O O O Hf O Hf O O Ge O Y O O Y O O O O O O Ge O Y O O Y Ge Ge O O", "tags": "0110000100011010001011010101101001010110101110000001011100011110110101012221211111212112122112121111211222211121222122222222121122211122112211111111111111111111111111", "positions_angstrom": [[4.136, 7.156, 6.22], [6.699, 10.266, 13.298], [1.531, 4.358, 13.847], [8.192, 3.64, 8.539], [0.783, 10.255, 5.872], [3.46, 0.611, 8.904], [5.888, 6.121, 8.439], [2.704, 7.953, 13.848], [10.328, 5.417, 7.817], [1.398, 2.364, 6.366], [1.23, 7.497, 5.791], [5.06, 3.72, 14.651], [6.441, 0.028, 14.898], [1.045, 3.868, 5.942], [2.645, 3.881, 10.466], [9.166, 0.664, 8.737], [3.33, 0.616, 7.297], [4.938, 7.411, 8.836], [7.205, 2.813, 16.907], [4.761, 0.127, 6.758], [4.728, 2.781, 13.315], [5.048, 5.015, 10.688], [5.347, 4.935, 7.417], [3.218, 0.984, 11.618], [4.253, 4.158, 8.326], [8.204, 10.476, 12.643], [7.31, 9.97, 6.973], [1.385, 6.762, 9.893], [8.815, 6.843, 10.491], [4.71, 5.647, 6.101], [8.75, 3.892, 10.022], [0.608, 2.029, 7.747], [0.932, 1.259, 5.237], [1.06, 0.87, 10.057], [3.703, 7.352, 7.779], [6.559, 4.388, 14.835], [5.804, 9.42, 7.042], [4.93, 2.52, 10.598], [6.525, 5.274, 11.242], [8.168, 1.87, 6.592], [10.451, 1.575, 9.154], [9.794, 10.191, 6.469], [6.863, 8.575, 13.241], [5.638, 0.529, 12.368], [2.48, 7.297, 12.304], [0.265, 6.257, 5.348], [1.03, 7.616, 7.421], [5.348, 8.243, 5.974], [2.071, 10.156, 6.891], [5.714, 8.797, 8.545], [7.937, 3.423, 6.965], [10.002, 2.86, 10.073], [8.584, 0.428, 7.216], [2.57, 0.329, 10.267], [4.166, 3.858, 9.972], [2.575, 7.671, 10.692], [6.418, 3.913, 6.788], [10.377, 4.962, 6.255], [2.784, 7.264, 5.364], [4.118, 7.402, 10.239], [2.327, 9.241, 10.481], [9.555, 5.318, 10.479], [9.308, 7.711, 11.752], [0.256, 6.779, 8.586], [4.625, 1.758, 12.007], [7.26, 6.536, 10.437], [2.973, 2.084, 6.667], [9.428, 7.508, 9.147], [0.846, 8.879, 5.021], [6.519, 5.754, 12.716], [8.918, 4.305, 6.01], [1.792, 10.44, 15.183], [3.521, 0.234, 23.915], [10.141, 7.231, 22.451], [6.007, 1.982, 22.151], [5.42, 3.552, 17.923], [6.005, 5.481, 22.158], [1.95, 4.039, 19.582], [6.505, 2.399, 19.285], [8.365, 6.473, 15.591], [6.798, 5.212, 17.745], [5.956, 7.761, 16.442], [0.756, 8.98, 22.159], [9.673, 8.709, 18.152], [0.753, 5.482, 22.164], [0.012, 2.783, 14.446], [2.081, 7.03, 20.049], [2.228, 1.982, 23.543], [7.826, 1.089, 16.301], [8.77, 3.73, 23.92], [8.73, 1.987, 21.956], [9.938, 7.424, 20.366], [9.644, 3.763, 19.236], [3.483, 1.989, 21.959], [7.28, 0.031, 19.81], [10.141, 3.732, 22.448], [2.857, 2.129, 19.785], [1.264, 1.997, 18.253], [0.617, 3.976, 17.961], [0.541, 0.059, 18.351], [6.006, 8.981, 22.156], [9.961, 0.141, 20.195], [2.134, 4.457, 16.591], [3.482, 8.98, 21.962], [3.519, 3.731, 23.918], [8.728, 5.48, 21.963], [2.227, 5.48, 23.548], [3.239, 8.928, 19.804], [7.211, 7.637, 19.322], [8.519, 8.95, 19.85], [2.227, 8.98, 23.546], [4.928, 9.512, 16.263], [8.77, 0.234, 23.91], [8.768, 7.231, 23.921], [7.476, 8.98, 23.544], [4.244, 1.834, 18.43], [10.144, 0.232, 22.443], [6.328, 3.73, 23.969], [3.478, 5.48, 21.961], [7.478, 1.982, 23.54], [3.518, 7.23, 23.916], [4.894, 0.232, 22.445], [6.331, 0.233, 23.969], [1.078, 3.73, 23.975], [3.371, 5.431, 19.928], [7.476, 5.48, 23.546], [4.161, 5.144, 14.539], [8.011, 4.652, 16.244], [1.081, 0.232, 23.969], [1.078, 7.233, 23.979], [6.328, 7.232, 23.972], [6.121, 0.212, 17.422], [1.609, 8.757, 18.492], [4.36, 8.747, 18.112], [4.89, 3.731, 22.444], [8.73, 8.978, 21.961], [4.439, 3.712, 20.297], [4.374, 5.384, 18.189], [0.756, 1.983, 22.156], [4.891, 7.229, 22.445], [4.672, 0.059, 20.293], [5.721, 7.009, 18.312], [1.923, 6.897, 14.905], [2.158, 0.222, 19.838], [5.788, 0.768, 19.12], [9.613, 8.712, 14.365], [10.166, 7.747, 16.146], [1.37, 1.373, 14.596], [4.23, 8.152, 14.369], [1.01, 4.474, 11.683], [8.85, 1.762, 14.821], [10.107, 3.268, 12.643], [4.624, 7.195, 20.225], [0.73, 9.928, 16.309], [3.272, 10.454, 15.859], [7.465, 3.938, 10.977], [2.444, 5.166, 15.086], [9.929, 3.924, 16.172], [6.104, 6.747, 14.468], [4.711, 3.077, 16.073], [9.19, 0.906, 17.712], [8.611, 1.968, 19.668], [0.597, 7.38, 19.074], [8.69, 8.797, 12.975], [1.883, 9.333, 13.955], [0.363, 6.188, 17.817]]}, "structure_after_r2SCAN": {"cell_angstrom": [10.5, 10.5, 29.0], "elements": "Si Si O O Si O O Si O Si Si Si O O O O Si Si O O O O Si O O O O O Si O Si O O O O O Si O Si O Si O O O O O O O O O Si O Si Si Si Si O Si O O O O O Si Si O O O O O O Si O Hf O Hf O O O O O O O O O Hf O Hf Hf O O O O O O Hf Hf O Hf Hf O O O O O O Hf Hf O Hf Hf Hf O O Hf O Hf O O Hf O Hf O O Hf Hf O Hf O O O O O O Hf O O O O Hf O Hf O O Ge O Y O O Y O O O O O O Ge O Y O O Y Ge Ge O O", "tags": "0110000100011010001011010101101001010110101110000001011100011110110101012221211111212112122112121111211222211121222122222222121122211122112211111111111111111111111111", "positions_angstrom": [[4.136, 7.156, 6.22], [6.467, 10.076, 13.08], [1.35, 4.072, 13.784], [8.192, 3.64, 8.539], [0.783, 10.255, 5.872], [3.46, 0.611, 8.904], [5.888, 6.121, 8.439], [2.479, 7.719, 13.752], [10.328, 5.417, 7.817], [1.398, 2.364, 6.366], [1.23, 7.497, 5.791], [4.811, 3.528, 14.554], [6.149, -0.205, 14.668], [1.045, 3.868, 5.942], [2.631, 3.899, 10.449], [9.166, 0.664, 8.737], [3.33, 0.616, 7.297], [4.938, 7.411, 8.836], [6.907, 2.521, 16.747], [4.761, 0.127, 6.758], [4.562, 2.64, 13.193], [5.066, 4.95, 10.752], [5.347, 4.935, 7.417], [3.063, 0.97, 11.556], [4.253, 4.158, 8.326], [7.986, 10.288, 12.459], [7.31, 9.97, 6.973], [1.384, 6.708, 9.832], [8.802, 6.77, 10.464], [4.71, 5.647, 6.101], [8.766, 3.824, 10.027], [0.608, 2.029, 7.747], [0.932, 1.259, 5.237], [1.003, 0.723, 9.991], [3.703, 7.352, 7.779], [6.294, 4.182, 14.723], [5.804, 9.42, 7.042], [4.86, 2.459, 10.505], [6.579, 5.18, 11.23], [8.168, 1.87, 6.592], [10.457, 1.543, 9.13], [9.794, 10.191, 6.469], [6.605, 8.387, 13.001], [5.465, 0.388, 12.139], [2.378, 7.084, 12.207], [0.265, 6.257, 5.348], [1.03, 7.616, 7.421], [5.348, 8.243, 5.974], [2.071, 10.156, 6.891], [5.714, 8.797, 8.545], [7.937, 3.423, 6.965], [10.063, 2.845, 10.02], [8.584, 0.428, 7.216], [2.522, 0.243, 10.214], [4.151, 3.85, 9.968], [2.562, 7.576, 10.645], [6.418, 3.913, 6.788], [10.377, 4.962, 6.255], [2.784, 7.264, 5.364], [4.123, 7.333, 10.237], [2.353, 9.152, 10.447], [9.546, 5.265, 10.448], [9.284, 7.603, 11.751], [0.256, 6.779, 8.586], [4.504, 1.67, 11.881], [7.254, 6.451, 10.376], [2.973, 2.084, 6.667], [9.423, 7.489, 9.149], [0.846, 8.879, 5.021], [6.788, 5.64, 12.692], [8.918, 4.305, 6.01], [1.504, 10.203, 14.975], [3.137, -0.162, 23.645], [9.757, 6.835, 22.182], [5.623, 1.586, 21.882], [5.124, 3.249, 17.783], [5.621, 5.085, 21.889], [1.618, 3.649, 19.377], [6.166, 2.05, 19.117], [8.104, 6.162, 15.438], [6.504, 4.918, 17.596], [5.752, 7.534, 16.28], [0.372, 8.584, 21.89], [9.259, 8.418, 17.881], [0.369, 5.086, 21.895], [-0.322, 2.537, 14.23], [1.722, 6.628, 19.823], [1.844, 1.586, 23.274], [7.508, 0.811, 16.06], [8.386, 3.334, 23.65], [8.346, 1.591, 21.686], [9.549, 7.041, 20.098], [9.326, 3.394, 19.034], [3.099, 1.593, 21.69], [6.92, -0.332, 19.561], [9.757, 3.335, 22.179], [2.523, 1.732, 19.514], [0.948, 1.631, 17.992], [0.295, 3.597, 17.769], [0.185, -0.306, 18.112], [5.622, 8.584, 21.886], [9.596, -0.231, 19.946], [1.879, 4.254, 16.529], [3.098, 8.583, 21.693], [3.135, 3.335, 23.648], [8.344, 5.084, 21.694], [1.843, 5.084, 23.278], [2.866, 8.546, 19.541], [6.824, 7.276, 19.18], [8.154, 8.593, 19.6], [1.843, 8.584, 23.277], [4.615, 9.236, 16.055], [8.386, -0.162, 23.64], [8.384, 6.835, 23.652], [7.092, 8.584, 23.274], [3.924, 1.477, 18.173], [9.76, -0.164, 22.173], [5.944, 3.334, 23.7], [3.094, 5.084, 21.692], [7.094, 1.586, 23.27], [3.134, 6.834, 23.647], [4.51, -0.164, 22.176], [5.947, -0.163, 23.7], [0.694, 3.334, 23.706], [3.03, 5.056, 19.665], [7.092, 5.084, 23.277], [3.926, 4.957, 14.427], [7.749, 4.363, 16.133], [0.697, -0.164, 23.7], [0.694, 6.837, 23.71], [5.944, 6.836, 23.702], [5.822, -0.074, 17.182], [1.209, 8.34, 18.247], [3.978, 8.415, 17.838], [4.506, 3.335, 22.174], [8.346, 8.581, 21.692], [4.116, 3.348, 19.999], [4.065, 5.067, 17.944], [0.372, 1.587, 21.886], [4.507, 6.833, 22.176], [4.296, -0.309, 20.021], [5.389, 6.692, 18.091], [1.689, 6.648, 14.767], [1.796, -0.168, 19.554], [5.442, 0.43, 18.883], [9.147, 8.626, 14.402], [9.854, 7.452, 15.997], [1.014, 1.096, 14.348], [3.996, 7.937, 14.277], [0.941, 4.374, 11.661], [8.49, 1.578, 14.581], [9.854, 3.249, 12.484], [4.245, 6.839, 19.961], [0.489, 9.649, 16.11], [2.994, 10.24, 15.613], [7.448, 3.815, 10.922], [2.22, 4.925, 15.019], [9.668, 3.602, 15.971], [5.935, 6.529, 14.347], [4.398, 2.841, 15.922], [8.877, 0.598, 17.448], [8.26, 1.592, 19.422], [0.25, 6.958, 18.87], [8.446, 8.629, 12.884], [1.598, 9.064, 13.769], [-0.058, 5.799, 17.611]]}, "run_times": ["melt and quench of 2 cells with the learned potential PET-MAD, 64 runs (166 atoms): 2,985 to 5,822 s each on 4 vCPUs (AMD EPYC, Intel Xeon).", "r²SCAN relaxation, 128 runs (166 atoms): 103 to 894 s each on 16 vCPUs (AMD EPYC, Intel Xeon).", "HSE06 single point, 4 runs (166 atoms): 470 to 863 s each on 16 vCPUs (AMD EPYC, Intel Xeon)."]}